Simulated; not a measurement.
{"formula": "CoSi(BO3)2", "space_group": "R-3", "property": "electronic permittivity and Born charges", "method": {"name": "HSE06 perturbation theory, with the ions held, on the structure from r²SCAN+U (U = 2.3 eV on Co), in its magnetic order", "program": "dft", "known_error": "In our tests of HSE06 on 15 magnetic insulators, beside four in which it gave no value or didn't finish, the electronic permittivity was typically 6% from the measured one, and no crystal's mean error was much over 10%, except in two compounds of Eu, whose values were 20 and 51% too high."}, "notes": ["The indices and the reflectance, at normal incidence, hold well below the gap and above the vibrations, and the polarisability is by Clausius and Mossotti's relation. A single permittivity is a mean over directions, and the single index and the reflectance follow from the mean electronic permittivity. The principal indices are listed lowest first, and the birefringence is their spread.", "Tensors have x along a and y in the plane of a and b, and a Born tensor is that of the atom at its site's listed position, with a row for each direction of the field.", "The structure's stability wasn't tested in HSE06.", "The remaining notes are on the crystal's structure and ground state.", "In our tests on oxides, the gap in r²SCAN with a U missed measured ones by 0.5 eV on average, and was about as often too wide as too narrow.", "r²SCAN+U can choose the wrong magnetic order, or give one to a crystal that really has none."], "caution": "The crystal's structure or ground state is in some doubt; see the notes after the results.", "structure": {"cell": {"a": 4.502, "c": 14.082}, "sites": [["Co", "3a", 0, 0, 0], ["Si", "3b", 0, 0, 0.5], ["B", "6c", 0, 0, 0.2392], ["O", "18f", 0.0378, 0.3226, 0.241]], "relaxed_in": "r²SCAN+U (U = 2.3 eV on Co)", "starting_structure": "a guess, made by putting other elements into a structure that a learned potential had relaxed, and scaling its cell"}, "values": {"electronic_permittivity": 3.28, "refractive_index": 1.81, "principal_refractive_indices": [1.754, 1.837, 1.837], "birefringence": 0.083, "reflectance_below_the_gap": 0.083, "electronic_polarisability_Å3_per_formula_unit": 8.48, "electronic_permittivity_tensor": [[3.37, 0, 0], [0, 3.37, 0], [0, 0, 3.08]], "born_charges_e": [{"site": "Co", "mean": 2.36, "tensor": [[2.24, 0.1, 0], [-0.1, 2.24, 0], [0, 0, 2.59]]}, {"site": "Si", "mean": 4.08, "tensor": [[4.21, -0.17, 0], [0.17, 4.21, 0], [0, 0, 3.83]]}, {"site": "B", "mean": 2.33, "tensor": [[2.88, -0.01, 0], [0.01, 2.88, 0], [0, 0, 1.22]]}, {"site": "O", "mean": -1.85, "tensor": [[-1.71, 0.26, 0.3], [0.22, -2.36, 0.24], [0.24, 0.24, -1.48]]}]}, "ground_state": {"method": "r²SCAN+U", "program": "dft", "energy_above_hull_meV_per_atom": 75, "magnetic_order": "ferromagnetic", "kind_of_order_is_decided_in_this_method": false}, "notes_on_the_results": {"notes": ["The remaining notes are on the crystal's structure and ground state.", "The magnetic order is undecided, since the lowest states are too close to rank with confidence.", "The gap depends on the order: in r²SCAN+U and on the same k-points, another state, with opposed spins and no net moment, has a gap that is 0.06 eV wider."]}, "run_times": {"this_property": ["HSE06 single point (10 atoms, 32 k-points, spin-polarised): 28 s on 16 vCPUs (Intel Xeon).", "HSE06 DFPT permittivity and Born charges with their ground state (10 atoms, 32 k-points, further k-points of its own for the field's response, spin-polarised): 47 s on 16 vCPUs (Intel Xeon).", "Together these used 20 vCPU-minutes."]}}